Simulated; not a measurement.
{"reaction": "Ti(C5Me5)Et3 → Ti(C5Me5)Et2 + Et", "what": "Loss of Et from triethyl(pentamethylcyclopentadienyl)titanium as a radical, in the gas", "ligands": {"C5Me5": "pentamethylcyclopentadienyl", "Et": "ethyl"}, "about": "Each species is calculated as one uncharged molecule in vacuum, in its lowest form found, whatever its form in a real solid, liquid or vapour. Molecules are chosen to fill series, and some have never been made.", "series": ["Loss of X from Ti(C5Me5)X3 as a radical, in the gas", "Loss of Et from TiEt3Z as a radical, in the gas"], "method": {"program": "The DFT code, in Gaussian basis sets, with all electrons and scalar relativity (X2C).", "structures": "Shapes, conformers and spins were searched with the learned potential OrbMol-v2. The lowest few of each spin were then relaxed in PBE0-D3(BJ), which also gave the harmonic vibrations. That used x2c-TZVPPall on C and H, and the energies' basis on other atoms.", "energies": "Single points on those structures, each with a search for lower electronic states, in x2c-TZVPPall (quadruple zeta from K on) with added diffuse functions, and with no counterpoise correction. Open shells are unrestricted, and so is a singlet where that lowers it. Each species has the spin that is lowest in ωB97M-V, which is the main method. ωB97M(2) is a double hybrid. Its second-order term can fail badly for a partly filled d shell, above all in the first row.", "thermal_terms": "An ideal gas at 1 bar, of rigid rotors with PBE0-D3(BJ)'s unscaled harmonic vibrations. The entropy of modes under about 100 cm⁻¹ is damped by Grimme's formula. Only one conformer counts, so entropies and free energies of floppy molecules are rough. All the methods share these terms, and the spin–orbit shift.", "charges_and_bond_orders": "Intrinsic charges and spin populations come from the DFT code's own form of intrinsic atomic orbitals, and bond orders are Wiberg–Mayer indices in similar orbitals.", "spin_orbit_coupling": "Only degenerate radicals' first-order lowering is counted, from their PBE0 orbitals, or for a free atom from the DFT code's built-in PBE atom."}, "check_against_measurements": "On 30 measured transition metals' bond enthalpies (nearly all to F, Cl or methyl, and none of them to Zr or Hf), ωB97M-V is off by a mean of 18 kJ/mol (4.8%), and passes the marks that were set beforehand. Its changes between like molecules are 23% off, and 47 of the 49 clear ones have the right sign. The other methods' mean errors are PBE0-D3(BJ) 3.7%, r²SCAN-D4 6.2%, ωB97M(2) 5.3%, CCSD(T) 3.8% on 25. CCSD(T)'s leaves out 1 case with a free Cu atom or opposed spins, withheld by a rule made after this check showed that such values can be far off.", "check_of_the_search": "Of 139 random reactions that were searched again, with 2.5 times the effort and other random starts, 0 of 263 species and 2 of 32 saddles came out over 4 kJ/mol lower. The largest fall in a barrier was 41 kJ/mol (13%). The reaction enthalpies moved by a mean of 0.1 kJ/mol (0.04%). That leaves out 1 whose repeat hadn't ended.", "products_less_reactants": {"enthalpy_at_298_K_kJ_per_mol": {"ωB97M-V": 203.2, "PBE0-D3(BJ)": 195.3, "r²SCAN-D4": 195.9, "ωB97M(2)": 217.6}, "agreement": "The 4 values agree on its sign. They span 22 kJ/mol, or 11% of ωB97M-V's.", "its_parts_kJ_per_mol": {"ωB97M-V electronic energy": 217.8, "spin–orbit shift": 0.0, "PBE0-D3(BJ) zero-point energy": -16.7, "heating to 298 K": 2.2}, "PBE0-D3(BJ)_entropy_at_298_K_J_per_mol_K": 184, "ωB97M-V_Gibbs_energy_at_1_bar_kJ_per_mol": {"298 K": 148, "500 K": 111, "700 K": 73}, "D3(BJ)_dispersion's_part_of_PBE0's_value_kJ_per_mol": 20.9}, "the_broken_bond_in_PBE0-D3(BJ)": {"ligand": "Et", "distances_Å": {"Ti–C": 2.105}, "bond_order": 0.79, "relaxed_force_constant_N_per_m": 168, "ligand's_intrinsic_charge_e": -0.37, "ligand's_Bader_charge_e": -0.49, "electronic_energy_to_part_the_unrelaxed_fragments_kJ_per_mol": 284, "their_relaxation_afterwards_kJ_per_mol": {"the rest": -38, "the ligand": -35}}, "ceilings_on_the_rate": {"method": "A rough ceiling, as no path was searched: the equilibrium constant, times the rate at which the two products would rejoin if every collision of hard spheres 5 Å across did so, and at most kT/h. A barrier to rejoining, a change of spin or the need to line up makes the real rate lower, perhaps by powers of ten. It's the forward rate alone, in the high-pressure limit, so a small molecule at a reactor's pressure can be far slower, and a surface far faster. The rates aren't checked against measurements, and an error of 10 kJ/mol changes one 8-fold at 300 °C. The methods share their entropies, whose error can be tenfold too, and isn't in the spread.", "200 °C": {"log10_of_the_rate_per_s": {"ωB97M-V": -2.9, "PBE0-D3(BJ)": -2.0, "r²SCAN-D4": -2.1, "ωB97M(2)": -4.5}, "spread_across_methods_in_powers_of_ten": 2.5, "in_ωB97M-V": {"set_by": "the products' parting", "ΔH_kJ_per_mol": 202, "log10_of_the_prefactor_of_exp(−ΔH/RT)_per_s": 19.4}}, "300 °C": {"log10_of_the_rate_per_s": {"ωB97M-V": 1.0, "PBE0-D3(BJ)": 1.7, "r²SCAN-D4": 1.7, "ωB97M(2)": -0.3}, "spread_across_methods_in_powers_of_ten": 2.0, "in_ωB97M-V": {"set_by": "the products' parting", "ΔH_kJ_per_mol": 201, "log10_of_the_prefactor_of_exp(−ΔH/RT)_per_s": 19.3}}, "400 °C": {"log10_of_the_rate_per_s": {"ωB97M-V": 3.7, "PBE0-D3(BJ)": 4.3, "r²SCAN-D4": 4.3, "ωB97M(2)": 2.6}, "spread_across_methods_in_powers_of_ten": 1.7, "in_ωB97M-V": {"set_by": "the products' parting", "ΔH_kJ_per_mol": 200, "log10_of_the_prefactor_of_exp(−ΔH/RT)_per_s": 19.3}}}, "species": [{"species": "Ti(C5Me5)Et3", "name": "triethyl(pentamethylcyclopentadienyl)titanium", "formula": "C16H30Ti", "spin": "singlet", "starts_relaxed": {"by the learned potential": 32, "by DFT, until clearly higher": 1}, "in_PBE0-D3(BJ)": {"bonds_to_the_centre": [{"ligand": "C5Me5", "count": 1, "binds": "by 5 of its 5 possible donor atoms", "distances_Å": {"Ti–C": [2.374, 2.38, 2.381, 2.383, 2.383]}, "sum_of_those_bonds'_orders": 1.13, "ligand's_intrinsic_charge_e": -0.25}, {"ligand": "Et", "count": 3, "distances_Å": {"Ti–C": 2.095}, "bond_order": 0.81, "relaxed_force_constant_N_per_m": 165, "ligand's_intrinsic_charge_e": -0.36}], "angles_degrees": {"C–Ti–C": [102, 103, 105], "C–Ti–C5Me5": [114, 116]}, "centre's_charge_e": {"intrinsic": 1.34, "Bader": 1.88}, "dipole_moment_D": 1.97, "highest_filled_level_eV": -6.31, "orbital_gap_eV": 5.35, "zero_point_energy_kJ_per_mol": 1088.2, "entropy_at_298_K_J_per_mol_K": 678, "strongest_harmonic_infrared_bands_[cm⁻¹,km/mol]": [[3018, 135], [3023, 70], [3042, 168], [3083, 70], [3111, 83]], "atoms_Å": "Ti 0.000 0.000 0.000; C 0.224 3.442 0.377; C 0.408 2.285 -0.542; C -0.527 1.789 -1.480; C -1.923 2.267 -1.691; C 0.104 0.782 -2.248; C -0.490 0.119 -3.442; C 1.437 0.650 -1.783; C 2.475 -0.247 -2.364; C 1.622 1.574 -0.727; C 2.883 1.826 0.027; H 0.491 4.376 -0.125; H -0.806 3.537 0.721; H 0.857 3.357 1.261; H -2.648 1.451 -1.657; H -2.215 3.001 -0.942; H -2.020 2.741 -2.672; H 0.061 -0.777 -3.725; H -0.470 0.796 -4.301; H -1.530 -0.167 -3.277; H 2.974 0.235 -3.209; H 2.043 -1.180 -2.729; H 3.240 -0.506 -1.633; H 2.705 1.924 1.100; H 3.604 1.022 -0.116; H 3.355 2.755 -0.309; C -2.296 1.187 1.754; C -0.842 0.739 1.771; H -2.700 1.337 2.761; H -2.940 0.454 1.260; H -2.425 2.130 1.219; H -0.749 -0.187 2.362; H -0.204 1.479 2.263; C -1.010 -2.645 -1.355; C -1.449 -1.359 -0.671; H -0.266 -3.182 -0.762; H -1.843 -3.337 -1.523; H -0.560 -2.449 -2.330; H -1.881 -1.592 0.319; H -2.246 -0.864 -1.234; C 1.086 -2.188 1.778; C 1.541 -1.285 0.635; H 0.994 -1.633 2.714; H 1.787 -3.010 1.961; H 0.112 -2.648 1.584; H 2.472 -0.773 0.895; H 1.758 -1.886 -0.258"}}, {"species": "Ti(C5Me5)Et2", "name": "diethyl(pentamethylcyclopentadienyl)titanium", "formula": "C14H25Ti", "spin": "doublet", "⟨S²⟩_in_ωB97M-V": 0.756, "starts_relaxed": {"by the learned potential": 32, "by DFT, until clearly higher": 3}, "in_PBE0-D3(BJ)": {"bonds_to_the_centre": [{"ligand": "C5Me5", "count": 1, "binds": "by 5 of its 5 possible donor atoms", "distances_Å": {"Ti–C": [2.337, 2.339, 2.339, 2.358, 2.358]}, "sum_of_those_bonds'_orders": 1.12, "ligand's_intrinsic_charge_e": -0.35}, {"ligand": "Et", "count": 2, "distances_Å": {"Ti–C": 2.099}, "bond_order": 0.74, "relaxed_force_constant_N_per_m": 163, "ligand's_intrinsic_charge_e": -0.37}], "angles_degrees": {"C–Ti–C": [113], "C–Ti–C5Me5": [118]}, "centre's_charge_e": {"intrinsic": 1.08, "Bader": 1.59}, "centre's_intrinsic_spin_population": 1.02, "dipole_moment_D": 1.56, "highest_filled_level_eV": -4.34, "orbital_gap_eV": 3.83, "zero_point_energy_kJ_per_mol": 915.6, "entropy_at_298_K_J_per_mol_K": 607, "strongest_harmonic_infrared_bands_[cm⁻¹,km/mol]": [[511, 51], [3036, 229], [3076, 45], [3128, 58], [3163, 46]], "atoms_Å": "Ti 0.000 0.000 0.000; C 1.514 3.028 0.454; C 1.478 1.775 -0.357; C 0.749 1.574 -1.559; C -0.157 2.566 -2.206; C 1.079 0.293 -2.076; C 0.599 -0.283 -3.363; C 2.010 -0.304 -1.196; C 2.681 -1.619 -1.394; C 2.254 0.608 -0.135; C 3.215 0.400 0.987; H 2.290 3.711 0.095; H 1.725 2.824 1.505; H 0.566 3.566 0.410; H -0.589 3.255 -1.479; H -0.979 2.078 -2.731; H 0.384 3.171 -2.941; H 0.534 -1.371 -3.316; H 1.277 -0.030 -4.185; H -0.390 0.093 -3.627; H 2.026 -2.332 -1.896; H 3.582 -1.512 -2.007; H 2.982 -2.063 -0.445; H 4.227 0.700 0.697; H 3.262 -0.647 1.288; H 2.946 0.987 1.865; C -2.296 0.916 0.059; C -1.878 -0.150 -0.926; H -3.040 0.603 0.793; H -1.435 1.295 0.704; H -2.637 1.837 -0.414; H -2.093 0.091 -1.962; H -2.284 -1.135 -0.681; C 0.155 -0.674 2.375; C 0.424 -1.637 1.243; H 1.011 -0.526 3.034; H -0.721 -0.906 2.982; H -0.047 0.391 2.020; H 1.379 -2.149 1.310; H -0.380 -2.366 1.108"}}, {"species": "Et", "name": "ethyl radical", "formula": "C2H5", "smiles": "[CH2]C", "spin": "doublet", "⟨S²⟩_in_ωB97M-V": 0.753}], "run_times": ["search over shapes, conformers and spins, with the learned potential OrbMol-v2, 3 runs (7 to 47 atoms): 14 to 513 s each on 4 vCPUs (AMD EPYC, Intel Xeon).", "PBE0-D3(BJ) relaxations and vibrations, in the DFT code, 2 runs (40 to 47 atoms): 847 to 1,669 s each on 16 vCPUs (AMD EPYC).", "single points in four functionals, with PBE0's charges and bond orders, in the DFT code, 2 runs (40 to 47 atoms): 671 to 801 s each on 16 vCPUs (AMD EPYC).", "PBE0-D3(BJ) relaxations and vibrations, in the DFT code (7 atoms): 20 s on 4 vCPUs (AMD EPYC).", "single points in four functionals, with PBE0's charges and bond orders, in the DFT code (7 atoms): 19 s on 4 vCPUs (AMD EPYC).", "PBE0-D3(BJ) single points of the two unrelaxed fragments, in the DFT code (40 atoms): 38 s on 16 vCPUs (AMD EPYC)."]}